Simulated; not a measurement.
{"formula": "BaGaAsO", "space_group": "P6_3mc", "property": "Seebeck coefficient against doping and temperature", "of": {"carriers": "holes"}, "method": {"name": "Boltzmann equation at a constant relaxation time, on r²SCAN's bands with spin–orbit coupling", "program": "The DFT code and BoltzTraP2 26.3.1", "known_error": "In our only tests with gaps over 1 eV in r²SCAN, on three oxides and TiCoSb, whose gaps reach 2.2 eV, it fell short of all 14 measured coefficients, typically by a third. Our checks add no k-points between the lines that a note describes, so a value can occasionally be off by several times what they show, above all where many bands cross near an edge, as in a supercell."}, "notes": ["Each mass is that of one parabolic band with as many holes and the same conductivity or Seebeck coefficient.", "While one sign of carrier conducts, the coefficient depends on how the relaxation time changes with energy, and not on its length. The second set of values has scattering in proportion to the density of states, which in doped crystals missed measurements by more, nearly always falling short, and sometimes had the wrong sign.", "Doping only moves the Fermi level in the static crystal's bands, which is crude at 10²¹ per cm³. Phonon drag and polarons are left out, and whether the crystal can be so doped or so heated isn't calculated.", "The remaining notes are on the crystal's structure and ground state.", "The gap in r²SCAN is typically 20 to 30% too narrow, by our tests."], "caution": "Some of these results are doubtful; see the notes after them.", "structure": {"cell": {"a": 4.153, "c": 12.34}, "sites": [["Ba", "2b", "1/3", "2/3", 0], ["Ga", "2a", 0, 0, 0.222], ["As", "2b", "1/3", "2/3", 0.2901], ["O", "2a", 0, 0, 0.0718]], "relaxed_in": "r²SCAN", "starting_structure": "a guess, made by putting other elements into another crystal's structure, and relaxing or resizing it with learned potentials"}, "values": {"net_doping_per_cm3": [1e+18, 1e+19, 1e+20, 1e+21], "seebeck_coefficient_microvolt_per_K": {"300 K": [392, 208, 97, 44], "600 K": [539, 346, 188, 78], "900 K": [626, 432, 251, 103]}, "seebeck_coefficient_with_scattering_by_density_of_states_microvolt_per_K": {"300 K": [315, 129, 16, 31], "600 K": [430, 236, 80, 50], "900 K": [505, 315, 143, 62]}, "seebeck_coefficient_by_axis_microvolt_per_K": {"a": {"300 K": [391, 207, 98, 45], "600 K": [539, 347, 188, 78], "900 K": [627, 433, 252, 104]}, "c": {"300 K": [420, 234, 96, 17], "600 K": [537, 342, 166, 44], "900 K": [603, 406, 219, 90]}}, "conductivity_over_relaxation_time_1e18_per_ohm_m_s": {"300 K": [0.077, 0.7, 4.4, 34], "600 K": [0.05, 0.48, 4.1, 33], "900 K": [0.041, 0.4, 3.7, 32]}, "conductivity_over_relaxation_time_by_axis_1e18_per_ohm_m_s": {"a": {"300 K": [0.11, 1.0, 6.4, 49], "600 K": [0.072, 0.7, 5.9, 49], "900 K": [0.059, 0.58, 5.4, 47]}, "c": {"300 K": [0.0082, 0.08, 0.63, 2.6], "600 K": [0.0061, 0.059, 0.51, 2.5], "900 K": [0.0046, 0.045, 0.41, 2.4]}}, "undoped_seebeck_coefficient_microvolt_per_K": {"600 K": -734, "900 K": -532}, "undoped_seebeck_coefficient_with_scattering_by_density_of_states_microvolt_per_K": {"600 K": -934, "900 K": -707}, "undoped_seebeck_coefficient_by_axis_microvolt_per_K": {"a": {"600 K": -749, "900 K": -541}, "c": {"600 K": 572, "900 K": 490}}, "undoped_conductivity_over_relaxation_time_1e18_per_ohm_m_s": {"600 K": 3.4e-05, "900 K": 0.0038}, "undoped_conductivity_over_relaxation_time_by_axis_1e18_per_ohm_m_s": {"a": {"600 K": 5e-05, "900 K": 0.0056}, "c": {"600 K": 1.1e-06, "900 K": 0.0001}}, "undoped_carriers_of_each_sign_per_cm3": {"600 K": 130000000000000.0, "900 K": 1.6e+16}, "fermi_level_below_the_valence_band_top_eV": {"300 K": [-0.05, 0.01, 0.11, 0.33], "600 K": [-0.19, -0.06, 0.08, 0.33], "900 K": [-0.35, -0.17, 0.02, 0.31]}, "conductivity_mass_in_electron_masses": {"300 K": [0.37, 0.4, 0.63, 0.84], "600 K": [0.57, 0.58, 0.69, 0.85], "900 K": [0.69, 0.7, 0.75, 0.88]}, "seebeck_mass_in_electron_masses": {"300 K": [0.45, 0.48, 0.75, 1.5], "600 K": [0.71, 0.74, 0.93, 1.3], "900 K": [0.95, 0.96, 1.1, 1.2]}, "highest_power_factor_over_relaxation_time_1e10_W_per_m_K2_s": {"300 K": 6.8, "600 K": 22, "900 K": 36}, "doping_at_that_power_factor_per_cm3": {"300 K": 8e+20, "600 K": 6e+20, "900 K": 6e+20}, "seebeck_coefficient_at_that_power_factor_microvolt_per_K": {"300 K": 51, "600 K": 100, "900 K": 132}, "with_a_coefficient_of_at_least_100_microvolt_per_K": {"highest_power_factor_over_relaxation_time_1e10_W_per_m_K2_s": {"300 K": 4.1}, "doping_at_that_power_factor_per_cm3": {"300 K": 9e+19}, "seebeck_coefficient_at_that_power_factor_microvolt_per_K": {"300 K": 100}}, "gap_of_these_bands_eV": 1.25}, "ground_state": {"method": "r²SCAN", "program": "dft", "energy_above_hull_meV_per_atom": 0, "magnetic_order": "none"}, "notes_on_the_results": {"notes": ["The bands have a gap of 1.25 eV, against a gap of 1.35 eV without spin–orbit coupling.", "The sums count the calculated bands' states within 1.2 eV of the band edges, with BoltzTraP2's limit on the Fermi function's argument (fd._FD_XMAX) set to 60. For the second set, our script finds the mean squared velocity at each energy in bins of 0.005 meV, on up to eight randomly shifted k-meshes.", "BoltzTraP2 interpolated the bands from 121 k-points that symmetry leaves distinct, and misses further points near the edges by about 1 meV. The crystal's lattice planes lie up to 12.3 Å apart, so each k-point near a band edge was put on a line of 12 across the zone, at right angles to those planes. As a check, the sums were repeated with lines of half as many, and with a Fourier series that is smoother from one line to the next, each time with other random shifts. That changes the given tables of Seebeck coefficients and conductivities by 4% or less, with a coefficient's size taken as at least 86 μV/K and at most 500.", "The undoped values hang on the gap, and the coefficient above all on the assumption that electrons and holes have the same relaxation time. At 600 and 900 K they hold only for a perfect crystal, since a real one's defects can outnumber so few carriers. At 300 K so few carriers cross the gap that they aren't given.", "The values without an axis are for grains of all orientations side by side. It can conduct under 5% as well along c as it does at best, so the coefficient there is of little use, and a few carriers of the other sign can set it.", "The highest power factor is sought among the dopings of 10¹⁷ to 10²¹ per cm³ that give the coefficient the carriers' own sign, and leave the Fermi level within 0.5 eV of the gap. At 300 K its coefficient is under 100 μV/K in size, so the carriers' own conduction of heat would leave a poor thermoelectric."]}, "run_times": {"this_property": ["r²SCAN+SOC single point with band energies, 3 runs (8 atoms, 72 k-points): from 14 s (bands at 19 k-points) to 27 s (bands at 24 k-points) on 16 vCPUs (Intel Xeon), summing to 59 s.", "r²SCAN+SOC single point with band energies (8 atoms, 72 k-points, bands at 10 k-points): 25 s on 4 vCPUs (Intel Xeon).", "r²SCAN+SOC single point with band energies (8 atoms, 72 k-points, bands at 52 k-points): 77 s on 4 vCPUs (Intel Xeon).", "BoltzTraP2, band interpolation and Boltzmann transport, 3 runs (8 atoms, 14 bands): from 12 s (121 irreducible k-points) to 16 s (91 irreducible k-points) on 4 vCPUs (AMD EPYC), summing to 44 s.", "Together these used 25 vCPU-minutes."]}}